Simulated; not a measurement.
{"formula": "LaEuPd2", "space_group": "Amm2", "property": "Mössbauer parameters", "of": {"nucleus": "151Eu"}, "method": {"name": "r²SCAN", "program": "dft", "known_error": "In our tests its isomer shifts missed 26 measured ones by 1.3 mm/s on average, of a range of 14."}, "notes": ["The parameters are for atoms at rest. Velocities are for the γ ray of 21.54 keV. The coupling is eQVzz, for the ground level's tabulated quadrupole moment Q of +903 mb (Stone, IAEA, INDC(NDS)-0833, 2021).", "The isomer shift is against EuF₃, from the density at the nucleus by a straight line that is fitted to the measured shifts of 26 sites. It spreads the shifts of Eu(II) about half as widely again as they are measured. For Eu(III) it has held only in oxides and a fluoride. Beside Cl and Br, r²SCAN left that ion partly divalent, and its shift 4 mm/s too low. We haven't compared this nucleus's calculated couplings with measured ones.", "Spin–orbit coupling is left out, which can move the gradients at and beside Eu. In our tests it moved some heavy elements' by next to nothing, and Bi's in Bi₂Se₃ by over half.", "The gradients are those of the magnetic state, whose order, uneven filling of the orbitals or slight distortion can give a site a gradient or an asymmetry that the structure's symmetry forbids.", "In a metal, Eu that is really trivalent or of intermediate valence can come out too nearly divalent, with a shift that is several mm/s too low.", "The remaining notes are on the crystal's structure and ground state.", "r²SCAN puts Eu's filled 4f levels too high, which narrows the gap of a compound of divalent Eu or closes it, and its volume can be 5% too small.", "r²SCAN can choose the wrong magnetic order in a metal."], "caution": "The crystal's structure or ground state is in some doubt; see the notes after the results.", "values": {"sites": {"Eu": {"isomer_shift_mm_per_s": -4.7, "quadrupole_coupling_mm_per_s": -0.78, "Vzz_1e21_V_per_m2": -0.62, "asymmetry": 0.29, "Vzz_axis": "along b"}}}, "structure": {"cell": {"a": 4.521, "b": 4.012, "c": 11.122}, "sites": [["La", "2a", 0, 0, 0], ["Eu", "2b", 0.5, 0, 0.2734], ["Pd", "2a", 0, 0, 0.7187], ["Pd", "2b", 0.5, 0, 0.5524]], "relaxed_in": "r²SCAN", "starting_structure": "a calculated one from the Open Quantum Materials Database"}, "ground_state": {"method": "r²SCAN", "program": "dft", "energy_above_hull_meV_per_atom": 0, "magnetic_order": "ferromagnetic", "kind_of_order_is_decided_in_this_method": false}, "notes_on_the_results": {"notes": ["No hyperfine field is given, since in our tests at Eu and Gd its contact part was 3 to 8 times the whole measured field.", "The remaining notes are on the crystal's structure and ground state.", "The magnetic order is undecided, since the lowest states are too close to rank with confidence."]}, "run_times": {"this_property": ["r²SCAN single point with electric field gradients, 2 runs (4 atoms, spin-polarised): 3.9 min (3,900 k-points) and 12 min (10,164 k-points) on 16 vCPUs (Intel Xeon)."]}}